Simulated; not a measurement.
{"formula": "SrCaCuO3", "space_group": "C2/m", "property": "lattice thermal conductivity", "of": {"temperature_K": 300}, "method": {"name": "the phonons' Boltzmann equation with three-phonon, four-phonon and isotope scattering but none by spins, and wave-like tunnelling between branches, on forces from r²SCAN", "program": "The DFT code, phono3py 4.13 and FourPhonon 1.3, with our own scripts for the force constants", "known_error": "In our test of r²SCAN near 300 K on 44 crystals that are bonded in three dimensions, it lay typically 13% above single crystals' measured values and 50% above polycrystals', and one in ten was off by a factor of 2. None of those was a metal or a magnet, or held hydrogen."}, "notes": ["Sr and Ca are ordered here on sites with like surroundings, over which a real sample may mix them at random. The conductivity is the ordered model's. Scattering by disorder is left out, so the disordered alloy's may be several times lower, above all where it mixes unlike masses.", "The conductivity is a mean over directions, for the perfect lattice as it is at 0 K, whether or not that survives to this temperature.", "The force constants were fitted to the forces in 58 randomly displaced supercells, with Born charges found by perturbation theory with PBEsol+U, on the crystal as relaxed in that, with a U of 7 eV on Cu.", "The strongest bonds set the cubic forces' share, which says little of a loosely held atom.", "The carriers' medians are weighted by the heat that each mode carries, and that of the free path needn't be the product of the other two. These medians follow whichever modes still carry the heat, so more scattering can raise them.", "Branches are counted from the lowest at each wavevector.", "The phonons' mesh has 910 wavevectors, and a listed mode's share of the heat is that of all its equivalent wavevectors together. The modes nearest Γ also stand for the longer waves that the mesh misses, so their shares, and those of the lowest frequencies, depend on the mesh.", "Tunnelling between branches is in the conductivity, and is left out of the shares of the heat and of the medians.", "The heat capacity and the diffusivity too are the vibrations' alone.", "Wavevectors q are in the reciprocal axes of the conventional cell.", "The remaining notes are on the crystal's structure and ground state.", "r²SCAN can choose the wrong magnetic order, or give one to a crystal that really has none."], "caution": "The crystal's structure or ground state is in some doubt; see the notes after the results.", "structure": {"cell": {"a": 12.828, "b": 3.841, "c": 6.774, "beta": 105.24}, "sites": [["Sr", "4i", 0.1471, 0, 0.0754], ["Ca", "4i", 0.1492, 0, 0.5721], ["Cu", "4i", 0.4987, 0, 0.7318], ["O", "4i", 0.0008, 0, 0.2675], ["O", "4i", 0.3404, 0, 0.6593], ["O", "4i", 0.3445, 0, 0.184]], "relaxed_in": "r²SCAN", "starting_structure": "a calculated one from the Alexandria database"}, "values": {"conductivity_W_per_m_K": 6.5, "conductivity_by_axis_W_per_m_K": {"a": 6.6, "b": 7.9, "c": 5.0}, "isotopically_pure_conductivity_W_per_m_K": 6.6, "conductivity_in_100_nm_grains_W_per_m_K": 4.6, "conductivity_by_axis_within_one_100_nm_grain_W_per_m_K": {"a": 4.3, "b": 5.8, "c": 3.7}, "frequency_below_which_heat_is_carried_in_100_nm_grains_cm-1": {"50%": 99, "90%": 272}, "percent_of_heat_by_the_lowest_three_branches_in_100_nm_grains": 61, "lattice_thermal_diffusivity_mm2_per_s": 2.5, "isochoric_heat_capacity_MJ_per_m3_K": 2.61, "heat_carriers": {"median_free_path_nm": 27, "median_speed_km_per_s": 3.4, "median_lifetime_ps": 7.5, "percent_of_heat_capacity_that_carries_half_the_heat": 0.95}, "frequency_below_which_heat_is_carried_cm-1": {"50%": 77, "90%": 219}, "percent_of_heat_by_frequency_cm-1": {"0 to 50": 30, "50 to 100": 35, "100 to 150": 17, "150 to 200": 7, "200 to 250": 4, "250 to 300": 2, "300 to 350": 2, "over 350": 4}, "percent_of_heat_by_branch": {"1": 16, "2": 35, "3": 22, "4": 3, "5": 2, "6": 2, "7 to 36": 20}, "modes_that_carry_the_most_heat": [{"branch": 2, "at": "q = (1/5, 0, 0)", "equivalent_wavevectors": 2, "frequency_cm-1": 23, "speed_km_per_s": 4.3, "lifetime_ps": 200, "percent_of_heat": 4.8}, {"branch": 2, "at": "q = (0, 1/13, 0)", "equivalent_wavevectors": 2, "frequency_cm-1": 29, "speed_km_per_s": 4.3, "lifetime_ps": 110, "percent_of_heat": 3.9}, {"branch": 3, "at": "q = (1/5, 1/13, 0)", "equivalent_wavevectors": 4, "frequency_cm-1": 62, "speed_km_per_s": 6.9, "lifetime_ps": 24, "percent_of_heat": 3.4}, {"branch": 3, "at": "q = (0, 0, 1/7)", "equivalent_wavevectors": 2, "frequency_cm-1": 43, "speed_km_per_s": 5.7, "lifetime_ps": 28, "percent_of_heat": 1.8}, {"branch": 2, "at": "q = (0, 1/13, 1/7)", "equivalent_wavevectors": 4, "frequency_cm-1": 39, "speed_km_per_s": 3.9, "lifetime_ps": 35, "percent_of_heat": 1.6}, {"branch": 3, "at": "q = (1/5, 0, 0)", "equivalent_wavevectors": 2, "frequency_cm-1": 38, "speed_km_per_s": 6.9, "lifetime_ps": 25, "percent_of_heat": 1.6}, {"branch": 3, "at": "q = (0, 1/13, 0)", "equivalent_wavevectors": 2, "frequency_cm-1": 46, "speed_km_per_s": 6.7, "lifetime_ps": 18, "percent_of_heat": 1.5}, {"branch": 3, "at": "q = (1/5, 0, −1/7)", "equivalent_wavevectors": 2, "frequency_cm-1": 46, "speed_km_per_s": 5.7, "lifetime_ps": 24, "percent_of_heat": 1.3}], "heat_capacity_weighted_anharmonic_linewidth_percent_of_frequency": 2.2, "cubic_forces_at_classical_thermal_displacements_percent_of_harmonic": 17, "four_phonon_percent_of_heat_carrying_phonons_scattering": 5, "tunnelling_percent_of_conductivity": 6}, "ground_state": {"method": "r²SCAN", "program": "dft", "energy_above_hull_meV_per_atom": 8, "magnetic_order": "antiferromagnetic"}, "notes_on_the_results": {"notes": ["The forces are those of the antiferromagnetic state that was calculated, at 0 K. Its spins then have less symmetry than the crystal, so the fit averages the force constants over their domains, and misses the harmonic forces by 1.0%. Heat that the spins carry is left out, and so is their scattering of phonons. That scattering would lower the lattice's part, above all where the spins are disordered. In our test at 300 K, MnF₂, MnO and MnTe, and NiO and Fe₂O₃ with a U, came out at 0.7 to 1.4 times their measured conductivities, but Cr₂O₃ at 3.4 times.", "The conductivity would be 5% higher without four-phonon scattering, and 1% lower in the relaxation-time approximation.", "Our own correction for the longest sound waves, which phono3py's mesh samples poorly, gives 11% of the conductivity.", "The grains' walls are taken to scatter every phonon. The conductivity in grains includes 0.40 W/(m K) of tunnelling, which was calculated again with the walls' scattering added to the modes' widths. The values by axis within one grain include tunnelling.", "Tunnelling isn't calculated again for the mean values without four-phonon scattering and with one isotope of each element, but is held at 0.40 W/(m K).", "By the fitted force constants, the lowest optical mode at Γ is 117 cm⁻¹, moving the atoms mostly along b, with 91% of its kinetic energy on Sr; and the lowest mode of the waves that double the cell, at q = (0, 0, 1/2), is 68 cm⁻¹, moving the atoms mostly along b, with 65% of its kinetic energy on Sr, 20% on Cu and 14% on O. A mode can be low because its atoms are heavy, so these shares needn't show which atom is held most loosely.", "A separate calculation of its harmonic spectrum, by frozen waves, found no imaginary mode at its own wavevectors.", "The remaining notes are on the crystal's structure and ground state.", "Without a U, the gap in r²SCAN of a compound with moments on an open d shell can be several times too narrow."]}, "run_times": {"this_property": ["Drawing of randomly displaced supercells: 3 s on 4 vCPUs (AMD EPYC).", "r²SCAN single point, 62 runs (spin-polarised): from 21 s (72 atoms, 6 k-points) to 2.2 min (120 atoms, 12 k-points) on 16 vCPUs, summing to 57 min.", "PBEsol+U single point, 3 runs (24 atoms, spin-polarised): from 11 s (36 k-points) to 18 s (140 k-points) on 16 vCPUs (AMD EPYC), summing to 40 s.", "PBEsol+U single point, 2 runs (24 atoms, 18 k-points, spin-polarised, light settings): 12 to 13 s each on 4 vCPUs (AMD EPYC).", "PBEsol+U search for the lowest filling of the orbitals, 2 runs (24 atoms, 12 k-points, spin-polarised, light settings): 15 to 18 s each on 4 vCPUs (AMD EPYC).", "PBEsol+U relaxation (24 atoms, 36 k-points, spin-polarised, 5 steps): 16 s on 16 vCPUs (AMD EPYC).", "PBEsol+U single point with band energies, 3 runs (24 atoms, 140 k-points, spin-polarised): from 37 s (bands at 45 k-points) to 60 s (bands at 141 k-points) on 16 vCPUs (AMD EPYC), summing to 2.5 min.", "PBEsol+U DFPT permittivity and Born charges with their ground state (24 atoms, 80 k-points, further k-points of its own for the field's response, spin-polarised): 4.8 min on 16 vCPUs (AMD EPYC).", "phono3py and FourPhonon, phonon Boltzmann transport with three-phonon scattering and randomly sampled four-phonon processes, after a fit of force constants to given forces (12 atoms, 910 three-phonon q-points): 6.3 min on 16 vCPUs (AMD EPYC).", "Together these used 19 vCPU-hours."]}}